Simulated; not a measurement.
{"formula": "C18H12F2O6", "space_group": "P2_1/c", "property": "relaxed structure and formation energy", "method": {"name": "r²SCAN+rVV10", "program": "dft", "known_error": "On molecular and organic crystals with hydrogen in our tests, none with a Hubbard U, it put 14 formation energies 0.1 eV per atom below their measured enthalpies, and made volumes 5% too small, on average. Its competing phases and elements may have used any of our builds. Put on one zero, their energies agreed within 0.13 meV per atom in nine of ten, but about one magnetic run in fifty ended in another state."}, "notes": ["The hull is built from a list of measured and predicted phases of these elements, in the same method. Most of those were relaxed by a learned potential and then loosely by DFT, which in a few left the potential's cell as it was.", "The formation energy leaves out zero-point energy, which matters with so much hydrogen.", "The cohesive energy is relative to free atoms, and not to free molecules.", "An organic compound can lie far above the hull and still keep, since its bonds change only over high barriers.", "The groups are judged by their atoms' distances, and leave out bonds to metals.", "A label such as C1 counts that element's sites, in the structure's order.", "The formation energy is relative to graphite, H₂ molecules, O₂ molecules and F₂ molecules.", "Our list of phases has no other structure of this formula, so none was compared.", "In a crystal of molecules, the gap in r²SCAN+rVV10 was typically 35 to 45% narrower than by G₀W₀ in our tests."], "values": {"formation_energy_eV_per_atom": -0.335, "energy_above_hull_meV_per_atom": 331, "cohesive_energy_eV_per_atom": 5.22, "band_gap_eV": 4.06, "gap_is_direct": true, "least_direct_gap_eV": 4.06, "density_g_per_cm3": 1.63, "volume_Å3_per_atom": 9.72, "magnetic_order": "none", "covalent_groups_of_non_metals_per_formula_unit": {"C18H12F2O6": 1}, "dimensions_of_bonding": 0, "is_polar": false, "nearest_neighbours_Å": {"C–H": 1.08, "C–C": 1.2, "C–O": 1.21, "C–F": 1.35}, "neighbours": {"C1": "2 C at 1.20 and 1.45 Å (177° apart)", "C2": "2 H at 1.09 Å (109° apart), 1 C at 1.45 Å and 1 O at 1.46 Å (C–C–O 109°)", "C3": "3 O (1 at 1.21 and 2 at 1.34 Å)", "C4, C6, C7 and C9": "1 H at 1.08 Å and 2 C at 1.38 to 1.39 Å (C–C–C 118 to 119°)", "C5": "2 C at 1.38 and 1.39 Å and 1 O at 1.41 Å", "C8": "1 F at 1.35 Å and 2 C at 1.38 Å", "H1, H2, H3, H4, H5 and H6": "1 C at 1.08 to 1.09 Å", "O1": "1 C at 1.21 Å", "O2 and O3": "2 C at 1.34 to 1.46 Å (113 to 116° apart)", "F": "1 C at 1.35 Å"}, "lowest_mixture_of_other_formulas": [{"formula": "C", "share_of_atoms": 0.461}, {"formula": "(H3O)F", "space_group": "Pnma", "share_of_atoms": 0.263, "formation_energy_eV_per_atom": -1.363, "structure_is_from": "the Materials Project"}, {"formula": "H2O", "space_group": "R-3", "share_of_atoms": 0.237, "formation_energy_eV_per_atom": -1.067, "structure_is_from": "the Materials Project"}, {"formula": "CO2", "space_group": "Pa-3", "share_of_atoms": 0.04, "formation_energy_eV_per_atom": -1.384, "structure_is_from": "the Materials Project"}], "energy_above_that_mixture_meV_per_atom": 331}, "structure": {"cell": {"a": 14.035, "b": 3.866, "c": 13.812, "beta": 99.56}, "sites": [["C", "4e", 0.017, 0.0663, 0.4673], ["C", "4e", 0.0525, 0.2301, 0.3862], ["C", "4e", 0.1676, 0.1422, 0.2852], ["C", "4e", 0.246, 0.5892, 0.6067], ["C", "4e", 0.2918, 0.0397, 0.196], ["C", "4e", 0.2892, 0.5403, 0.5243], ["C", "4e", 0.3796, 0.2102, 0.2064], ["C", "4e", 0.3764, 0.1335, 0.035], ["C", "4e", 0.4235, 0.2434, 0.6242], ["H", "4e", -0.002, 0.2195, 0.3201], ["H", "4e", 0.0724, 0.0013, 0.9029], ["H", "4e", 0.1789, 0.7315, 0.6021], ["H", "4e", 0.2571, 0.6418, 0.4534], ["H", "4e", 0.4123, 0.1899, 0.7774], ["H", "4e", 0.4917, 0.1099, 0.6282], ["O", "4e", 0.1255, 0.1612, 0.7252], ["O", "4e", 0.1384, 0.0458, 0.3685], ["O", "4e", 0.2517, 0.5165, 0.7815], ["F", "4e", 0.4173, 0.1858, 0.9542]], "relaxed_in": "r²SCAN+rVV10", "before_relaxation": {"source": "a measured one from the Crystallography Open Database", "space_group": "P2_1/c", "cell": {"a": 14.233, "b": 4.016, "c": 13.888, "beta": 98.5}, "sites": [["C", "4e", 0.0164, 0.0624, 0.4674], ["C", "4e", 0.0511, 0.2209, 0.3848], ["C", "4e", 0.1654, 0.1348, 0.2837], ["C", "4e", 0.2468, 0.5977, 0.6055], ["C", "4e", 0.2889, 0.0312, 0.1937], ["C", "4e", 0.2909, 0.5458, 0.5242], ["C", "4e", 0.3735, 0.2025, 0.2042], ["C", "4e", 0.3744, 0.1288, 0.0348], ["C", "4e", 0.4178, 0.2477, 0.6229], ["H", "4e", 0.002, 0.213, 0.3241], ["H", "4e", 0.0669, 0.052, 0.8983], ["H", "4e", 0.1898, 0.72, 0.6007], ["H", "4e", 0.2675, 0.638, 0.463], ["H", "4e", 0.3999, 0.207, 0.765], ["H", "4e", 0.4727, 0.125, 0.6264], ["O", "4e", 0.1266, 0.1768, 0.7252], ["O", "4e", 0.1357, 0.0441, 0.3666], ["O", "4e", 0.2471, 0.5262, 0.7789], ["F", "4e", 0.4165, 0.1859, 0.9543]]}}, "measured": ["Measured at 150 K: a = 14.233 Å, b = 4.016 Å, c = 13.888 Å and β = 98.50° (Dikundwar et al., CrystEngComm, 2011; COD 7205430). The relaxed volume is 5.9% smaller. In the measured cell, the relaxed fractional coordinates put every atom but H within 0.10 Å of its measured place, and every H within 0.28 Å. A measured place of H is often rough, above all where it was found with X-rays, which hardly see H and put it too near the atom that it is bonded to."], "notes_on_the_results": {"notes": ["DFT reaches this structure both by itself and after a learned potential has taken the relaxation's first steps. No distortion of lower symmetry was looked for, except any that an order of spins or orbitals brings, so the crystal may be unstable against one.", "Its volume ends 6% smaller than in the measured structure from which it began. The calculation leaves out thermal and zero-point expansion.", "The strongest bonds, judged by their lengths, form separate C₁₈H₁₂O₆F₂ groups, and the shortest contact between those is H–O at 2.28 Å. Between atoms other than H it is F–F at 2.84 Å.", "No moments survive from a start with parallel spins.", "The band gap is direct, at the zone-boundary point k = (0.5, 0, 0). Here k is in the reciprocal axes of the conventional cell."]}, "run_times": {"relaxation_and_ground_state": ["The learned potential PET-MAD, first guess at the structure, which DFT may not use (76 atoms): 56 s on 4 vCPUs (AMD EPYC).", "r²SCAN+rVV10 single point, 2 runs (76 atoms, spin-polarised): 20 s (18 k-points) and 42 s (12 k-points) on 16 vCPUs (Intel Xeon).", "r²SCAN+rVV10 relaxation, 4 runs (76 atoms): from 14 s (15 k-points, 10 steps) to 69 s (12 k-points, 15 steps) on 16 vCPUs, summing to 2.8 min.", "r²SCAN+rVV10 single point with band energies, 2 runs (76 atoms, 18 k-points): 21 s (bands at 5 k-points) and 30 s (bands at 39 k-points) on 16 vCPUs (Intel Xeon).", "Together these used 79 vCPU-minutes."]}}